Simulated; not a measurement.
{"material": "amorphous Si₃₈Zn₃₇B₂₅ oxide", "family": "silicate glasses and oxynitrides", "design": {"base": "B", "second": "Si", "second_percent": 38, "third": "Zn", "third_percent": 37, "fourth": null, "fourth_percent": 0, "nitrogen": 0}, "nominal_atomic_percent": {"B": 9.98, "O": 60.08, "Si": 15.17, "Zn": 14.77}, "method": "One cell of this glass, which learned potentials quenched from the melt and DFT then relaxed. One cell's values scatter about the glass's. Springs kept the hot anions from pairing. So fast a quench leaves more disorder than a real glass has, and the composition may really crystallise or unmix. VASP then calculated the cells in r²SCAN+rVV10 at one k-point, without spin. A cell counts as relaxed if no force is over 0.15 eV/Å. A learned potential proposes how the ions follow a strain or a field, and directions in which it slides are pinned. That can leave one cell's modulus a fifth too high. The moduli are Voigt's averages, an upper bound. Neighbours are counted within 1.32 times the cation's usual distance to its three nearest anions, and their means are over the cations. The mean bond length averages each kind of bond's median. The formation energy is from the elements' crystals and molecules, whose runs had their own cutoff and k-meshes, with no correction. The electrons' responses are plain r²SCAN's. The spectrum is of independent electrons on a finer mesh, with the empty bands raised by HSE06's shift. Tauc's line is fitted where α is 30,000 to 200,000 per cm, and no gap is given where it ends well below the cells' lowest transitions. The index is at 633 nm, from ε∞ in a finite field, with that spectrum's dispersion.", "check_against_measurements": {"summary": "Against measurements on dense films and bulk glasses of oxides and oxynitrides, this method's mean error, and its root-mean-square error in a change, were: density 1% low and 5% (45 cases); Young's modulus 18% low and 21% (29 cases); index 1% high and 3% (34 cases); dielectric constant κ 3% low and 37% (76 cases); Tauc gap 13% low and 23% (31 cases, and 1 with no value). Over amorphous materials of all sorts, they were 1% high and 2% for 50 bond lengths, and 1% high and 13% for 53 coordination numbers. No formation energy or thermal conductivity was compared.", "properties": {"density": {"bar": "met", "least_change_taken_as_resolved": "12%"}, "Young's modulus": {"bar": "missed, with an error in a change of 21% (23% among films), against a bar of 11% and 64% for predicting no change", "least_change_taken_as_resolved": "26%"}, "refractive index": {"bar": "missed, with an error in a change of 4.1% among films, against a bar of 3.5% and 19% for predicting no change", "least_change_taken_as_resolved": "7%"}, "dielectric constant κ": {"bar": "missed, with an error in a change of 37% (45% among films), against a bar of 15% and 90% for predicting no change", "least_change_taken_as_resolved": "57%"}, "Tauc gap": {"bar": "missed, with an error in a change of 23%, against a bar of 9% and 39% for predicting no change", "least_change_taken_as_resolved": "26%"}, "mean bond length": {"bar": "missed, with an error in a change of 2.7% among films, against a bar of 2% and 22% for predicting no change", "least_change_taken_as_resolved": "4%"}, "mean coordination number": {"bar": "missed, with an error in a change of 13% (15% among films), against a bar of 10% and 69% for predicting no change", "least_change_taken_as_resolved": "17%"}}}, "atoms_in_the_cell": {"B": 10, "O": 59, "Si": 15, "Zn": 14}, "density_g_per_cm3": 3.122, "youngs_modulus_gpa": 54.432, "mean_coordination": 3.846, "mean_bond_length_angstrom": 1.72, "formation_energy_ev_per_atom": -2.428, "static_dielectric_constant": 6.033, "refractive_index": 1.601, "tauc_gap_ev": 4.971, "bulk_modulus_gpa": 45.869, "shear_modulus_gpa": 20.899, "electronic_dielectric_constant": 2.525, "hse06_gap_between_levels_at_gamma_ev": 4.956, "failures": [], "structure_from_the_learned_potential": {"cubic_cell_side_angstrom": 10.936, "positions_angstrom": {"B": [[0.7, 2.03, 3.03], [7.05, 3.441, 7.488], [8.937, 2.07, 7.062], [4.622, 10.216, 7.886], [2.015, 9.878, 1.896], [8.393, 5.367, 8.382], [4.686, 3.032, 9.282], [9.596, 5.557, 1.704], [7.609, 2.127, 2.047], [3.377, 0.65, 0.831]], "O": [[5.637, 0.142, 7.52], [2.213, 10.86, 0.956], [0.995, 9.865, 4.834], [10.689, 2.756, 10.126], [3.879, 6.317, 0.152], [0.785, 5.146, 5.045], [8.079, 2.59, 0.84], [8.865, 4.763, 9.479], [10.271, 5.201, 2.884], [2.184, 4.442, 0.974], [3.745, 2.411, 8.462], [9.095, 9.139, 8.681], [0.704, 7.428, 3.73], [2.955, 9.328, 2.648], [10.365, 5.911, 0.64], [2.954, 0.998, 6.543], [4.745, 6.665, 8.627], [9.016, 8.445, 0.257], [5.666, 9.853, 3.961], [5.06, 2.067, 4.378], [7.906, 2.406, 7.973], [7.329, 10.409, 10.137], [5.319, 4.752, 4.344], [8.238, 5.604, 1.632], [8.908, 6.562, 7.929], [3.138, 6.186, 4.404], [1.722, 7.126, 1.196], [6.052, 3.114, 6.622], [3.637, 10.683, 8.755], [6.469, 8.651, 1.639], [9.921, 10.869, 10.573], [10.5, 1.914, 2.3], [6.792, 8.029, 7.94], [7.845, 2.862, 3.221], [10.117, 1.666, 7.574], [7.336, 7.786, 4.012], [0.813, 3.686, 8.024], [9.481, 6.606, 4.928], [7.364, 4.76, 7.647], [6.435, 5.816, 10.577], [4.3, 4.346, 9.548], [5.31, 6.875, 6.001], [0.631, 9.497, 2.118], [9.605, 9.02, 3.788], [4.191, 3.47, 2.327], [5.86, 2.55, 9.65], [4.588, 0.248, 1.263], [8.646, 2.208, 5.746], [1.544, 5.775, 9.794], [7.03, 0.9, 2.157], [3.22, 1.973, 0.346], [1.383, 1.139, 8.739], [4.995, 7.29, 3.346], [4.466, 8.965, 7.383], [0.526, 1.901, 4.394], [2.955, 3.636, 4.751], [1.941, 2.286, 2.544], [8.628, 8.655, 6.215], [2.928, 5.353, 6.784]], "Si": [[0.293, 9.06, 3.691], [4.948, 5.811, 9.982], [2.844, 3.075, 1.47], [4.787, 6.291, 4.609], [8.877, 9.761, 10.185], [6.109, 8.529, 3.224], [8.729, 8.037, 4.743], [2.866, 1.06, 8.183], [0.256, 2.327, 8.649], [5.322, 7.602, 7.459], [10.773, 6.07, 4.136], [2.358, 5.034, 5.37], [8.384, 8.086, 7.706], [2.294, 5.932, 0.277], [4.334, 3.477, 3.932]], "Zn": [[1.529, 0.615, 5.365], [5.315, 0.533, 3.109], [9.524, 2.145, 4.035], [10.822, 7.851, 0.804], [9.871, 1.602, 0.485], [7.693, 4.315, 0.092], [7.507, 7.21, 0.776], [4.874, 1.56, 6.359], [2.388, 4.69, 8.412], [6.696, 0.946, 9.032], [6.391, 10.475, 0.864], [6.959, 2.968, 4.882], [10.761, 4.757, 9.985], [2.732, 7.478, 2.858]]}}, "structure_relaxed_by_dft": {"cubic_cell_side_angstrom": 10.83, "positions_angstrom": {"B": [[0.756, 2.009, 2.952], [6.982, 3.466, 7.379], [8.963, 2.283, 6.869], [4.678, 10.122, 7.81], [1.962, 9.799, 1.878], [8.315, 5.358, 8.315], [4.683, 3.016, 9.189], [9.369, 5.384, 1.833], [7.535, 2.046, 1.993], [3.322, 0.607, 0.741]], "O": [[5.687, 0.169, 7.468], [2.159, 10.704, 0.86], [0.963, 9.703, 4.879], [10.608, 2.761, 9.876], [3.793, 6.204, 0.228], [0.749, 5.065, 5.093], [8.025, 2.462, 0.765], [8.739, 4.756, 9.437], [9.952, 4.979, 3.094], [2.077, 4.358, 1.068], [3.81, 2.308, 8.388], [9.059, 9.082, 8.579], [0.601, 7.299, 3.671], [2.906, 9.304, 2.672], [10.26, 5.785, 0.888], [2.949, 0.924, 6.475], [4.568, 6.655, 8.587], [8.919, 8.31, 0.239], [5.625, 9.705, 3.919], [5.004, 2.005, 4.313], [7.888, 2.435, 7.791], [7.319, 10.347, 10.019], [5.282, 4.671, 4.294], [8.037, 5.432, 1.645], [8.896, 6.522, 7.862], [3.082, 6.103, 4.389], [1.678, 7.083, 1.228], [5.979, 3.118, 6.531], [3.686, 10.532, 8.704], [6.359, 8.509, 1.554], [9.92, 10.719, 10.543], [10.549, 2.281, 2.119], [6.723, 7.852, 8.043], [7.72, 2.863, 3.111], [10.068, 1.659, 7.352], [7.245, 7.596, 3.896], [1.022, 3.506, 7.701], [9.355, 6.576, 5.027], [7.267, 4.786, 7.583], [6.329, 5.732, 10.445], [4.194, 4.294, 9.462], [5.315, 6.769, 5.963], [0.582, 9.43, 2.143], [9.447, 8.941, 3.781], [4.186, 3.441, 2.26], [5.925, 2.665, 9.544], [4.536, 0.228, 1.179], [8.757, 2.799, 5.632], [1.442, 5.673, 9.766], [6.956, 0.829, 2.144], [3.163, 1.946, 0.264], [1.387, 1.036, 8.66], [4.888, 7.183, 3.291], [4.514, 8.907, 7.222], [0.442, 1.8, 4.268], [2.909, 3.573, 4.704], [2.073, 2.087, 2.568], [8.322, 8.611, 6.164], [2.968, 5.317, 6.758]], "Si": [[0.241, 8.957, 3.707], [4.829, 5.764, 9.903], [2.828, 2.994, 1.452], [4.736, 6.201, 4.585], [8.842, 9.664, 10.095], [6.028, 8.394, 3.143], [8.557, 7.964, 4.723], [2.881, 0.99, 8.114], [0.333, 2.275, 8.432], [5.274, 7.508, 7.418], [10.601, 5.979, 4.215], [2.333, 4.952, 5.382], [8.286, 8.017, 7.667], [2.206, 5.841, 0.353], [4.284, 3.404, 3.873]], "Zn": [[1.443, 0.612, 5.352], [5.219, 0.479, 3.06], [9.569, 2.862, 3.819], [10.678, 7.773, 0.892], [9.865, 1.611, 0.431], [7.442, 4.111, 10.816], [7.412, 7.058, 0.724], [4.853, 1.52, 6.271], [2.354, 4.657, 8.375], [6.784, 1.023, 8.917], [6.338, 10.344, 0.82], [6.915, 3.079, 4.796], [10.566, 4.716, 10.063], [2.746, 7.44, 2.865]]}}, "run_times": ["melt and quench on the learned potential PET-MAD-S 1.6 (with VASP's single points, to correct its pressure), 6 runs (98 to 103 atoms): 8,850 to 9,906 s each on 4 vCPUs (AMD EPYC).", "r²SCAN+rVV10 relaxation in VASP, 6 runs (98 to 103 atoms): 556 to 5,336 s each on 16 vCPUs (AMD EPYC, Intel Xeon).", "r²SCAN response to a field in VASP, 4 runs (98 to 100 atoms): 1,066 to 3,053 s each on 16 vCPUs (AMD EPYC, Intel Xeon).", "r²SCAN response to a field in VASP (again, by damped steps, as the Born charges had missed their sum rule) (100 atoms): 2,577 s on 16 vCPUs (AMD EPYC).", "r²SCAN+rVV10 force constants in VASP, 4 runs (98 to 100 atoms): 1,137 to 1,761 s each on 16 vCPUs (AMD EPYC, Intel Xeon).", "r²SCAN+rVV10 elastic constants in VASP, 6 runs (98 to 103 atoms): 1,944 to 3,958 s each on 16 vCPUs (AMD EPYC, Intel Xeon).", "HSE06 levels in VASP, 4 runs (98 to 100 atoms): 193 to 255 s each on 16 vCPUs (AMD EPYC, Intel Xeon).", "r²SCAN optical spectrum in VASP, 4 runs (98 to 100 atoms): 350 to 934 s each on 16 vCPUs (AMD EPYC, Intel Xeon)."]}